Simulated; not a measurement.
{"formula": "RbFeO2", "space_group": "Pbca", "property": "relaxed structure and formation energy", "method": {"name": "r²SCAN+U (U = 2.5 eV on Fe)", "program": "dft", "known_error": "On oxides and halides with a U in our tests, it missed measured formation enthalpies by 0.03 eV per atom and volumes by 1% on average. Its competing phases and elements may have used any of our builds. Put on one zero, their energies agreed within 0.13 meV per atom in nine of ten, but about one magnetic run in fifty ended in another state."}, "notes": ["A learned potential took the relaxation's first steps, and DFT finished it. No distortion of lower symmetry was looked for, except any that an order of spins or orbitals brings, so the crystal may be unstable against one.", "The hull is built from a list of measured and predicted phases of these elements, in the same method. Most of those were relaxed by a learned potential and then loosely by DFT, which in a few left the potential's cell as it was.", "The energies of the metals with a U, and of O₂, F₂ and Cl₂, each have a shift that is fitted to measured formation enthalpies.", "A label such as Rb1 counts that element's sites, in the structure's order.", "The formation energy is relative to bcc Rb, Fe's fitted energy and O₂'s fitted energy.", "In our tests on oxides, the gap in r²SCAN with a U missed measured ones by 0.5 eV on average, and was about as often too wide as too narrow.", "r²SCAN+U can choose the wrong magnetic order, or give one to a crystal that really has none."], "values": {"formation_energy_eV_per_atom": -1.784, "energy_above_hull_meV_per_atom": 0, "band_gap_eV": 3.66, "gap_is_direct": true, "least_direct_gap_eV": 3.66, "density_g_per_cm3": 4.27, "volume_Å3_per_atom": 16.84, "magnetic_order": "antiferromagnetic", "kind_of_order_is_decided_in_this_method": true, "net_moment_μB_per_formula_unit": 0.0, "dimensions_of_bonding": 3, "is_polar": false, "nearest_neighbours_Å": {"Fe–O": 1.87, "Rb–O": 2.83}, "neighbours": {"Rb1": "8 O at 2.94 to 3.38 Å [1 more O at 3.77 Å]", "Rb2": "7 O at 2.83 to 3.38 Å and 1 Fe at 3.32 Å [1 more O at 3.57 Å]", "Fe1 and Fe2": "4 O at 1.87 Å [FeO₄ tetrahedron]", "O1, O2 and O4": "2 Fe at 1.87 Å (139 to 147° apart) and 4 Rb at 2.84 to 3.38 Å", "O3": "2 Fe at 1.87 Å (138° apart) and 3 Rb (1 at 2.83, 1 at 2.94 and 1 at 2.98 Å)"}, "shortest_distances_of_other_pairs_Å": {"Fe–Fe": 3.49, "Rb–Rb": 3.51}, "lowest_mixture_of_other_formulas": [{"formula": "Rb2Fe4O7", "space_group": "P-31m", "share_of_atoms": 0.542, "formation_energy_eV_per_atom": -1.732, "structure_is_from": "the Materials Project"}, {"formula": "Rb4Fe2O5", "space_group": "C2/c", "share_of_atoms": 0.458, "formation_energy_eV_per_atom": -1.659, "structure_is_from": "the Materials Project"}], "energy_above_that_mixture_meV_per_atom": -86}, "measured": ["Measured at 298 K: a = 5.757 Å, b = 11.514 Å and c = 16.283 Å (Nuss et al., Acta Crystallographica B, 2007; COD 2102936). The relaxed volume is 0.1% smaller. In the measured cell, the relaxed fractional coordinates put every atom within 0.06 Å of its measured place.", "The measured magnetic order is antiferromagnetic, with nearest Fe neighbours antiparallel, at 10 K, by neutron diffraction, on a powder (Sheptyakov et al., Journal of Physics: Condensed Matter, 2010).", "The measured direction of the moments is along the 16.3 Å axis, at 10 K, by neutron diffraction, on a powder (Sheptyakov et al., Journal of Physics: Condensed Matter, 2010).", "A real order can be non-collinear, or repeat over a longer distance than any of the few arrangements that are calculated.", "Measured: volume 16.86 Å³/atom (298 K, diffraction)."], "structure": {"cell": {"a": 5.713, "b": 11.489, "c": 16.424}, "sites": [["Rb", "8c", 0.1942, 0.2384, 0.1857], ["Rb", "8c", 0.247, 0.0131, 0.5628], ["Fe", "8c", 0.2113, 0.2387, 0.4366], ["Fe", "8c", 0.2448, 0.0062, 0.8116], ["O", "8c", 0.0536, 0.52, 0.2212], ["O", "8c", 0.0854, 0.7123, 0.0191], ["O", "8c", 0.1742, 0.5971, 0.3962], ["O", "8c", 0.1953, 0.1577, 0.8493]], "relaxed_in": "r²SCAN+U (U = 2.5 eV on Fe)", "before_relaxation": {"source": "a measured one from the Crystallography Open Database", "space_group": "Pbca", "cell": {"a": 5.757, "b": 11.514, "c": 16.283}, "sites": [["Rb", "8c", 0.2011, 0.2408, 0.186], ["Rb", "8c", 0.2477, 0.0099, 0.5624], ["Fe", "8c", 0.2165, 0.2404, 0.4367], ["Fe", "8c", 0.2463, 0.0056, 0.8115], ["O", "8c", 0.0536, 0.5171, 0.2219], ["O", "8c", 0.0764, 0.7144, 0.0184], ["O", "8c", 0.1761, 0.6004, 0.3935], ["O", "8c", 0.1965, 0.154, 0.8519]]}}, "notes_on_the_results": {"notes": ["Through its 4 O, each Fe shares corners with 4 Fe (Fe–O–Fe 138 to 147°). That count leaves out Rb.", "Another structure of this formula, one from the Materials Project in space group Pna2_1, lies 7 meV per atom above the crystal.", "The relaxed crystal is itself among the listed phases, one from the Materials Project, and the Materials Project or the COD lists a sample in its space group.", "Occupations of the d shells' natural orbitals, out of 1 for each spin, with U = 2.5 eV on Fe: Fe1, majority 0.99 × 5 and minority 0.23 × 2, 0.22, 0.14 × 2; Fe2, majority 0.99 × 5 and minority 0.23, 0.22 × 2, 0.14 × 2.", "The band gap is direct, at the zone-boundary point k = (0.5, 0, 0). The conduction bands are as low at a point near k = (0.33, 0.44, 0.33), to within 0.01 eV. Here k is in the reciprocal axes of the conventional cell."]}, "run_times": {"relaxation_and_ground_state": ["The learned potential PET-OMat, first guess at the structure, which DFT may not use (64 atoms): 15 s on 4 vCPUs (AMD EPYC).", "r²SCAN+U single point, 88 runs (spin-polarised): from 12 s (64 atoms, 6 k-points, light settings) to 75 s (64 atoms, 40 k-points) on 16 vCPUs, summing to 33 min.", "r²SCAN+U single point (64 atoms, 6 k-points, light settings): 33 s on 4 vCPUs (AMD EPYC).", "r²SCAN+U relaxation, 2 runs (64 atoms, 8 k-points, spin-polarised, 5 steps): 44 to 45 s each on 16 vCPUs (AMD EPYC).", "r²SCAN+U single point with band energies, 3 runs (64 atoms, 40 k-points, spin-polarised): from 96 s (bands at 6 k-points) to 3.8 min (bands at 32 k-points) on 16 vCPUs, summing to 7.1 min.", "Together these used 11 vCPU-hours."]}}